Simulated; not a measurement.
{"formula": "CsSnF3", "space_group": "Pnma", "property": "lattice thermal conductivity", "of": {"temperature_K": 600}, "method": {"name": "the phonons' Boltzmann equation with three-phonon, four-phonon and isotope scattering, and wave-like tunnelling between branches, on forces from r²SCAN", "program": "The DFT code, phono3py 4.13 and FourPhonon 1.3, with our own scripts for the force constants", "known_error": "In our tests near 300 K, some in PBEsol, crystals that were too anharmonic for this method or had imaginary modes came out at 0.3 to 4 times the measured value."}, "notes": ["Wavevectors q are in the reciprocal axes of the conventional cell.", "The values leave out spin–orbit coupling.", "The remaining notes are on the crystal's structure and ground state.", "The gap of a halide in r²SCAN is typically 25 to 35% too narrow, by our tests."], "caution": "Some of these results are doubtful; see the notes after them.", "structure": {"cell": {"a": 6.824, "b": 4.467, "c": 14.676}, "sites": [["Cs", "4c", 0.0408, 0.25, 0.1453], ["Sn", "4c", 0.451, 0.25, 0.8873], ["F", "4c", 0.0965, 0.25, 0.3663], ["F", "4c", 0.1879, 0.25, 0.9522], ["F", "4c", 0.2936, 0.25, 0.7688]], "relaxed_in": "r²SCAN", "starting_structure": "a measured one from the Crystallography Open Database"}, "values": {"conductivity_W_per_m_K": null}, "ground_state": {"method": "r²SCAN", "program": "dft", "energy_above_hull_meV_per_atom": 10, "magnetic_order": "none"}, "notes_on_the_results": {"notes": ["The conductivity isn't settled, since in displacements as large as thermal motion's at 600 K the cubic forces are 42.4% of the harmonic ones, and we trust force constants of the lattice at rest only up to 30%. The fitted force constants give no imaginary phonon.", "Its phonons' widths are on average 35.2% of their frequencies, counting none as over 100%, where we trust this perturbation theory only up to 8%. Without four-phonon scattering, whose calculated rates are unsure once they are so high, the mean width would be 18.1%. The solution itself came to 0.54 W/(m K), as a mean over directions. That and the figures below may be far off, and count as no values. In our tests, crystals that were too anharmonic mostly came out at 0.4 to 0.9 times their measured conductivities, but CuI at 4 times. The force constants were fitted to the forces in 70 randomly displaced supercells, with Born charges found by perturbation theory with r²SCAN.", "By direction, the solution came to 0.34 W/(m K) along a, 0.90 along b and 0.37 along c.", "The heat capacity is 1.81 MJ/(m³ K). In displacements as large as classical thermal motion's, the cubic forces are 42% of the harmonic ones. The strongest bonds set that figure, which says little of a loosely held atom. Over all the modes, most of which carry little heat, the phonons' widths are on average 35.2% of their frequencies, and would be 18.1% without four-phonon scattering. Four-phonon collisions make 33% of the scattering of those that carry the heat.", "Half of the heat is carried by phonons below 42 cm⁻¹, and nine tenths below 249, in a spectrum that reaches 496 and whose widest gap runs from 351 to 405. Half is carried by free paths of over 0.66 nm, in modes that hold 5.4% of the heat capacity. Half is carried by phonons that are faster than 1.3 km/s, and half by those that live longer than 0.66 ps. These medians follow whichever modes still carry the heat, so more scattering can raise them. Those figures are of the mean over directions. In the worst one, half of the heat is carried by modes that hold 0.37% of the heat capacity, and the carriers' velocities have a median component that way of 1.0 km/s, and their lifetimes a median of 2.1 ps. In the best, those are 5.6%, 1.4 km/s and 0.21 ps.", "By frequency, in steps of 50 cm⁻¹ from zero, the shares of the heat are 56, 11, 9, 10, 4 and 5%, with 5% above 300. By branch, counted from the lowest at each wavevector, the first 6 carry 18, 12, 7, 4, 5 and 2%, and the other 54 together 51%.", "These are the 8 modes with the largest shares of the heat on this mesh of 351 wavevectors, each with its number of equivalent wavevectors, its frequency, speed and lifetime, and their joint share: branch 3 at q = (1/9, 0, 0), ×2, 10 cm⁻¹, 1.9 km/s, 14 ps, 2.2%; branch 1 at q = (0, 1/13, 0), ×2, 7 cm⁻¹, 1.3 km/s, 22 ps, 1.9%; branch 2 at q = (0, 0, 1/3), ×2, 9 cm⁻¹, 1.1 km/s, 20 ps, 1.7%; branch 2 at q = (1/9, 0, 0), ×2, 8 cm⁻¹, 1.5 km/s, 14 ps, 1.4%; branch 1 at q = (0, 0, 1/3), ×2, 8 cm⁻¹, 1.1 km/s, 17 ps, 1.4%; branch 1 at q = (1/9, 1/13, 0), ×4, 9 cm⁻¹, 1.2 km/s, 12 ps, 1.4%; branch 1 at q = (1/9, 0, 1/3), ×4, 12 cm⁻¹, 1.3 km/s, 7.2 ps, 1.4%; branch 1 at q = (1/9, 0, 0), ×2, 6 cm⁻¹, 1.1 km/s, 25 ps, 1.4%. The modes nearest Γ also stand for the longer waves that the mesh misses, so their shares, and those of the lowest frequencies, depend on the mesh. The four-phonon rates are sampled at random, so the lifetime and share of a mode that is scattered mostly that way can be far off.", "It would be 27% higher without four-phonon scattering, the same with one isotope of each element, and 2% lower by relaxation times, which treat every collision as resisting the flow. Tunnelling between modes gives 66% of it, or 0.35 W/(m K), which is left out of the shares of the heat above. Our own correction for the longest sound waves, which phono3py's mesh samples poorly, gives 3% of the conductivity. In grains of 100 nm, whose walls scatter every phonon, it is 0.53 W/(m K), or 98% as much. That includes 0.35 W/(m K) of tunnelling, which was calculated again with the walls' scattering added to the modes' widths. Of the heat in those grains, tunnelling aside, half is carried below 45 cm⁻¹ and nine tenths below 253, and the lowest three branches carry 35%. With tunnelling, the conductivity within such a grain is 0.33 W/(m K) along a, 0.89 along b and 0.37 along c. Tunnelling isn't calculated again for the mean values without four-phonon scattering and with one isotope of each element, but is held at 0.35 W/(m K).", "By the fitted force constants, the lowest optical mode at Γ is 18 cm⁻¹, moving the atoms mostly along b, with 44% of its kinetic energy on Cs, 39% on Sn and 17% on F; and the lowest mode of the waves that double the cell, at q = (0, 0, 1/2), is 12 cm⁻¹, moving the atoms mostly along a, with 43% of its kinetic energy on Cs, 39% on Sn and 18% on F. Under 40 cm⁻¹ the fit can be off by tens of cm⁻¹, and can hide a weak instability. A mode can be low because its atoms are heavy, so these shares needn't show which atom is held most loosely.", "At 600 K its phonons are strongly damped. Heat then also shifts their frequencies, which is left out, and can change the value by a third or more.", "In its harmonic spectrum, by frozen waves, a mode at Γ or on the zone's boundary is too soft, beside the calculation's noise, to be sure of its frequency or that it's real.", "The remaining notes are on the crystal's structure and ground state.", "The crystal's relaxation began in space group P2_1/c with 20 atoms in the primitive cell, and ended within 0.03 Å of the higher symmetry of space group Pnma."]}, "run_times": {"this_property": ["Drawing of randomly displaced supercells: 2 s on 4 vCPUs (AMD EPYC).", "r²SCAN single point, 68 runs: from 7 s (80 atoms, 2 k-points) to 36 s (60 atoms, 12 k-points) on 16 vCPUs (AMD EPYC), summing to 14 min.", "r²SCAN single point, 6 runs (60 atoms, 3 k-points): 22 to 26 s each on 4 vCPUs (AMD EPYC), summing to 2.5 min.", "r²SCAN DFPT permittivity and Born charges with their ground state (20 atoms, 24 k-points, further k-points of its own for the field's response): 41 s on 16 vCPUs (AMD EPYC).", "phono3py and FourPhonon, phonon Boltzmann transport with three-phonon scattering and randomly sampled four-phonon processes, after a fit of force constants to given forces (20 atoms, 351 three-phonon q-points): 3.6 min on 16 vCPUs (Intel Xeon).", "Together these used 5.2 vCPU-hours."]}}